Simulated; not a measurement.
{"formula": "Na2PuO3", "space_group": "C2/c", "property": "magnetic ground state among collinear orders", "method": {"name": "r²SCAN+U (U = 1 eV on Pu)", "program": "dft", "known_error": "Our tests don't give its error for the magnetic order of a compound of Np or Pu, and it can choose the wrong order, or give one to a crystal that really has none."}, "notes": ["The moments are spins alone, and a site's is that within a sphere whose radius is about 0.4 of its atom's shortest bond.", "A label such as Pu1 counts that element's sites, in the structure's order.", "The values with spin–orbit coupling rest on a further run, with no atom moved and the spins started along c. All the others leave it out. A small change in an actinide's spin doesn't show that the coupling matters little.", "The moments on plutonium are the spins alone, without the orbital moment, which opposes the spin and is usually as large or larger. The real moments on plutonium, and their order, may be quite different, or they may vanish.", "With spin–orbit coupling a gap in r²SCAN+U is usually too narrow, so it needn't be nearer the real one than the gap without."], "caution": "Some of these results are doubtful; see the notes after them.", "values": {"magnetic_order": "antiferromagnetic", "kind_of_order_is_decided_in_this_method": true, "net_moment_μB_per_formula_unit": 0.0, "site_moments_μB": {"Pu1": [3.57, -3.57], "Pu2": [3.57, -3.57], "O2": [0.04, -0.04], "O3": [0.05, -0.05]}, "with_spin_orbit": {"sizes_of_spin_moments_μB": {"Pu": 3.4}}, "without_it_on_the_same_k_points": {"sizes_of_spin_moments_μB": {"Pu": 3.57}}, "list_of_orders": [{"order": "the ground state's order (spins opposed in 1/3 of the Pu1–Pu2 pairs at 3.44 Å and half of the Pu1–Pu1 pairs at 5.81 Å)", "energy_meV_per_magnetic_atom": -1.4}, {"order": "spins opposed in 1/3 of the Pu1–Pu2 pairs at 3.44 Å and all of the Pu1–Pu1 pairs at 5.81 Å", "energy_meV_per_magnetic_atom": -1.4}, {"order": "spins opposed in 1/3 of the Pu1–Pu2 pairs at 3.44 Å and none of the Pu1–Pu1 pairs at 5.81 Å", "energy_meV_per_magnetic_atom": -1.3}, {"order": "parallel spins", "energy_meV_per_magnetic_atom": 0}, {"order": "spins opposed in all of the Pu1–Pu2 pairs at 3.44 Å and all of the Pu1–Pu1 pairs at 5.81 Å", "energy_meV_per_magnetic_atom": 21}]}, "structure": {"cell": {"a": 5.918, "b": 10.383, "c": 11.14, "beta": 100.51}, "sites": [["Na", "4c", 0.25, 0.25, 0], ["Na", "4e", 0, 0.5849, 0.25], ["Na", "8f", 0.2361, 0.422, 0.4991], ["Pu", "4e", 0, 0.2495, 0.25], ["Pu", "4e", 0, 0.9188, 0.25], ["O", "8f", 0.0996, 0.084, 0.1409], ["O", "8f", 0.1424, 0.403, 0.1389], ["O", "8f", 0.1444, 0.2337, 0.6418]], "relaxed_in": "r²SCAN+U (U = 1 eV on Pu)", "starting_structure": "a guess, made by putting other elements into another crystal's structure, and relaxing or resizing it with learned potentials"}, "ground_state": {"method": "r²SCAN+U", "program": "dft", "energy_above_hull_meV_per_atom": 0}, "notes_on_the_results": {"notes": ["By their coarse meshes of k-points, the list's energies can be several meV off.", "Spins are opposed in 1/3 of the Pu1–Pu2 pairs at 3.44 Å.", "This is the lowest state found from 22 collinear starts. The list's distances and energies, per Pu, are from rougher runs with fewer k-points, on the structure relaxed from parallel spins. With the two compared states relaxed and with the full k-points, this state lies 2.2 meV per Pu below parallel spins. The list leaves out further states, from +0.1 up.", "The electrons with a U may settle in several states, and this is the lowest that a search found in this cell. A run that starts from free atoms' orbitals, with high parallel spins, ends instead in another insulating state. That lies 2 meV per atom above the lowest state that a search of the orbitals finds, with both on a starting guess that a learned potential had relaxed and DFT hadn't.", "The ground state's band edges weren't searched for again with spin–orbit coupling, so its gap with that may be too wide."]}}